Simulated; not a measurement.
{"formula": "Cs2LiAlCl6", "space_group": "P-3m1", "property": "refractive index and optical absorption", "method": {"name": "r²SCAN+rVV10 by independent particles, moved to HSE06's gap, without excitons, local fields, phonons or spin–orbit coupling", "program": "dft", "known_error": "In our tests on 54 crystals with direct gaps over 1.2 eV, it missed the refractive index measured below the gap by 3% on average, while Abbe numbers were about a quarter too high, and absorption near the edge was often only half the measured."}, "notes": ["The onsets rest on HSE06's gap, which is too narrow in such halides, and leave out excitons, which lower a real edge and so take back part of that error. In our tests on five, that gap lay from 1.5 eV under the measured edge of absorption to 0.3 above it.", "The remaining notes are on the crystal's structure and ground state.", "The gap of a halide in r²SCAN+rVV10 is typically 25 to 35% too narrow, by our tests."], "structure": {"cell": {"a": 7.105, "c": 5.97}, "sites": [["Cs", "2d", "1/3", "2/3", 0.2391], ["Li", "1a", 0, 0, 0], ["Al", "1b", 0, 0, 0.5], ["Cl", "6i", 0.1542, 0.8458, 0.7286]], "relaxed_in": "r²SCAN+rVV10", "starting_structure": "a calculated one, made by putting other elements into a structure from the Materials Project or the Crystallography Open Database and relaxing it with the learned potential PET-OMat"}, "values": {"refractive_index_at_long_wavelengths": 1.71, "electronic_permittivity": 2.91, "refractive_index_at_589_nm": 1.73, "birefringence_at_long_wavelengths": 0.001, "birefringence_at_589_nm": 0.001, "abbe_number": 53, "onset_of_direct_absorption_at_1_per_μm_eV": 6.57, "onset_above_band_gap_eV": 0.34, "onset_of_direct_absorption_at_10_per_μm_eV": 7.29, "direct_absorption_at_589_nm_per_μm": 0, "efficiency_of_an_ideal_solar_cell_0.5_μm_thick_by_direct_absorption_percent": 0.0}, "ground_state": {"method": "r²SCAN+rVV10", "program": "dft", "energy_above_hull_meV_per_atom": 0, "magnetic_order": "none"}, "notes_on_the_results": {"notes": ["Every transition is moved up by 0.74 eV, which makes the least direct gap 6.24 eV, as in HSE06. That is also its band gap.", "The transition across r²SCAN+rVV10's least direct gap, at Γ, is forbidden or nearly so: its Kane energy 2|p|²/m is under 0.01 eV. The first transition at that point whose mean Kane energy is 1 eV or more lies 0.33 eV higher.", "Direct absorption that is under 1 per μm, but can still matter in a thick piece, begins at the least direct gap of 6.24 eV.", "Some polarisation reaches 1 per μm at 6.56 eV, and at 6.65 eV all of them do, a spread of 0.09 eV. By axis, it is first reached at 6.56 eV across c and 6.65 eV along c.", "Up to 13 eV, the mean ε₂, smoothed by 0.1 eV, has peaks of 0.58 at 7.3 eV, 6.2 at 9.8 eV and 4.4 at 11.6 eV."]}, "run_times": {"this_property": ["HSE06 single point with band energies (10 atoms, 36 k-points, bands at 2 k-points): 10 s on 16 vCPUs (AMD EPYC).", "r²SCAN+rVV10 single point with independent-particle optics (10 atoms, 80 k-points, 85 bands, k·p interpolation between the k-points): 45 s on 4 vCPUs (Intel Xeon).", "r²SCAN+rVV10 single point with independent-particle optics (10 atoms, 80 k-points, 1 k-point for the optics, 30 empty bands): 22 s on 4 vCPUs (Intel Xeon).", "Together these used 7.1 vCPU-minutes."]}}